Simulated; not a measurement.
{"formula": "SrTeSe2", "space_group": "Pm", "property": "point defect", "of": {"defect": "O on Se's site", "site": ["Se", "2c", -0.0094, 0.25, 0.6492]}, "method": {"name": "HSE06 supercell at one k-point, with the atoms held where r²SCAN+rVV10 left them after a search in PBEsol, and corrected for its size", "program": "VASP 6.6.1, with our DFT code for the band gap and the permittivities, and pydefect 0.10.1 for the correction"}, "notes": ["Charges from +2 to −2 were calculated, in a supercell of 48 atoms whose images lie 11.5 Å apart. There, at one mean-value k-point, away from Γ, VASP relaxed 19 defect structures with PBEsol, and then, with r²SCAN+rVV10, the best at each charge that the defect held. A relaxation stops, often at its first step in the second functional, once it is predicted to gain under 4 meV more in the first or 8 meV in the second, and that gain is counted. One that runs out of steps may have up to 50 meV left. The size correction (after Kumagai and Oba) uses a static permittivity of 9 to 41 by axis. Of two sites it is on the one that is lowest at a charge of 0, by 0.15 eV in PBEsol. Its other charges were started only there, and on another site its levels may differ.", "An electron that might trap itself beside it wasn't sought. Only the nearest neighbours are listed, so longer bonds may be left out.", "The remaining notes are on the crystal's structure and ground state.", "Without spin–orbit coupling, a narrow gap in r²SCAN+rVV10 of a compound of Sb, Te, Hg or Tl can be too wide as well as too narrow.", "With spin–orbit coupling a gap in r²SCAN+rVV10 is usually too narrow, so it needn't be nearer the real one than the gap without."], "caution": "Some of these results are doubtful; see the notes after them.", "values": {"host_band_gap_eV": 0.94, "stable_charges": null, "transition_levels": [{"charges": "0/-2", "above_valence_band_eV": null, "below_conduction_band_eV": null}]}, "structure": {"cell": {"a": 4.434, "b": 7.746, "c": 7.077, "beta": 92.34}, "sites": [["Sr", "1a", 0, 0, 0], ["Sr", "1b", 0.0126, 0.5, 0.3013], ["Te", "1a", 0.2559, 0, 0.4734], ["Te", "1b", 0.3258, 0.5, 0.8731], ["Se", "2c", -0.0094, 0.25, 0.6492], ["Se", "2c", 0.5133, 0.2546, 0.1405]], "relaxed_in": "r²SCAN+rVV10", "starting_structure": "a calculated one from the Alexandria database"}, "ground_state": {"method": "r²SCAN+rVV10", "program": "our DFT code", "energy_above_hull_meV_per_atom": 56, "magnetic_order": "none"}, "notes_on_the_results": {"notes": ["VASP then ran HSE06 on two of the defect's structures and on the perfect cell, with the atoms held. Those are the states that were stable in r²SCAN or might become so, and the hybrid hasn't tested any other charge. The valence-band top is the perfect cell's highest level, moved by r²SCAN's step from its k-point to the true top, and the gap of 0.9 eV is HSE06's by our DFT code. These values leave out spin–orbit coupling, which narrows the ground state's gap by 0.12 eV.", "As the Fermi level rises through the gap, the defect's charge seems to go from 0 to −2. (0/−2) isn't settled: at a charge of −1, its hole might trap itself in so polar a crystal, and no distortion that would trap it was calculated. Whatever that state's energy, the charges 0 and −2 cross 0.84 eV above the valence-band top and 0.10 eV below the conduction-band bottom. The charge of 0 may not be stable at all, since the state at a charge of −1 may lie lower. No positive state was found to be stable in the gap.", "Counting from the valence-band top, the study from r²SCAN+rVV10's energies, in the same gap, has (0/−2) unsettled at 0.74 eV.", "At a charge of 0, it has 1 Te at 1.98 Å and 2 Sr at 2.57 Å, where Se had 2 Te at 2.61 to 2.88 Å and 2 Sr at 3.14 Å (of which 1 Te is now 3.23 Å away), and lies 0.6 Å off the site, and one Sr atom has moved 0.7 Å towards the defect's site. At a charge of −2, it has 1 Te at 1.97 Å and 2 Sr at 2.46 Å, where Se had 2 Te at 2.61 to 2.88 Å and 2 Sr at 3.14 Å (of which 1 Te is now 3.31 Å away), and lies 0.9 Å off the site, and one Sr atom has moved 1.1 Å towards the defect's site."], "on_the_method": {"known_error": "This sort of defect wasn't checked systematically, but donors' levels deeper than 0.1 eV were 0.3 eV from measured ones on average, and anion vacancies' 0.5 eV."}}, "run_times": {"this_property": ["Our DFT code, r²SCAN single point, 2 runs (8 atoms): 14 s (45 k-points) and 21 s (168 k-points) on 4 vCPUs (AMD EPYC).", "Our DFT code, r²SCAN single point with band energies (8 atoms, 90 k-points, bands at 176 k-points): 17 s on 16 vCPUs (AMD EPYC).", "Our DFT code, r²SCAN single point with band energies, 2 runs (8 atoms, 90 k-points): 19 s (bands at 20 k-points) and 25 s (bands at 30 k-points) on 4 vCPUs (AMD EPYC).", "Our DFT code, HSE06 single point with band energies (8 atoms, 72 k-points, bands at 4 k-points): 2.3 min on 16 vCPUs (AMD EPYC).", "Our DFT code, r²SCAN single point with band energies (8 atoms, 84 k-points, bands at 4 k-points): 17 s on 4 vCPUs (Intel Xeon).", "Our DFT code, r²SCAN DFPT Γ-point phonons, permittivity and Born charges with their ground state (8 atoms, 90 k-points, 420-point k-mesh for the density and further k-points of its own for the field's response): 90 s on 16 vCPUs (AMD EPYC).", "pydefect, finite-size charge corrections, 18 runs: 2 to 3 s each on 4 vCPUs (AMD EPYC), summing to 39 s.", "Its runs, timed or not, include those on the perfect crystal, and the semilocal search for the defect's structures."]}}